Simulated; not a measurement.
{"formula": "As2S3O12", "space_group": "P2_1/c", "property": "refractive index and optical absorption", "method": {"name": "r²SCAN+rVV10 by independent particles, moved to HSE06's gap, without excitons, local fields, phonons or spin–orbit coupling", "program": "dft", "known_error": "In our tests on 54 crystals with direct gaps over 1.2 eV, it missed the refractive index measured below the gap by 3% on average, while Abbe numbers were about a quarter too high, and absorption near the edge was often only half the measured."}, "notes": ["Local fields would lower the index and the absorption most for light polarised perpendicular to its chains.", "The onsets share the error of HSE06's gap. In our tests on 19 crystals other than halides to which it gave over 6 eV, HSE06 missed the measured gap, mostly an edge of absorption, by 0.65 eV on average, and was usually too narrow.", "Coordinates of k are in the reciprocal axes of the conventional cell.", "The remaining notes are on the crystal's structure and ground state.", "The gap in r²SCAN+rVV10 is typically 20 to 30% too narrow, by our tests."], "structure": {"cell": {"a": 9.371, "b": 5.201, "c": 19.01, "beta": 89.76}, "sites": [["As", "4e", 0.1251, 0.1803, 0.3686], ["As", "4e", 0.3718, 0.2517, 0.1288], ["S", "4e", 0.1424, 0.5805, 0.6842], ["S", "4e", 0.1969, 0.0501, 0.5139], ["S", "4e", 0.4209, 0.1448, 0.8489], ["O", "4e", -0.0004, 0.5552, 0.6424], ["O", "4e", 0.1081, 0.0531, 0.5761], ["O", "4e", 0.1417, 0.2371, 0.9635], ["O", "4e", 0.156, 0.6676, 0.2125], ["O", "4e", 0.1511, 0.1382, 0.2303], ["O", "4e", 0.2174, 0.6831, 0.9761], ["O", "4e", 0.2624, 0.0709, 0.8454], ["O", "4e", 0.253, 0.5414, 0.6241], ["O", "4e", 0.3449, 0.1633, 0.5359], ["O", "4e", 0.4282, 0.1001, 0.3789], ["O", "4e", 0.4912, 0.095, 0.7833], ["O", "4e", 0.4793, 0.5521, 0.4037]], "relaxed_in": "r²SCAN+rVV10", "starting_structure": "a measured one from the Crystallography Open Database"}, "values": {"refractive_index_at_long_wavelengths": 1.71, "electronic_permittivity": 2.93, "refractive_index_at_589_nm": 1.73, "refractive_index_at_589_nm_by_polarisation": {"along b": 1.72, "at 25° from c": 1.73, "at 25° from a": 1.74}, "birefringence_at_long_wavelengths": 0.018, "birefringence_at_589_nm": 0.021, "abbe_number": 51, "onset_of_direct_absorption_at_1_per_μm_eV": 6.61, "onset_above_band_gap_eV": 0.12, "onset_of_direct_absorption_at_10_per_μm_eV": 6.93, "direct_absorption_at_589_nm_per_μm": 0, "efficiency_of_an_ideal_solar_cell_0.5_μm_thick_by_direct_absorption_percent": 0.0}, "ground_state": {"method": "r²SCAN+rVV10", "program": "dft", "energy_above_hull_meV_per_atom": 0, "magnetic_order": "none"}, "notes_on_the_results": {"notes": ["Every transition is moved up by 1.21 eV, which makes the least direct gap 6.53 eV, as in HSE06. The band gap in HSE06 is 6.49 eV, and without phonons nothing is absorbed between the two.", "The transition across r²SCAN+rVV10's least direct gap, at a point near k = (0.37, 0, 0.18), is weak: its Kane energy 2|p|²/m is 0.13 eV, as a mean over polarisations. That is summed over the 2 transitions within about 0.03 eV of the lowest. The first transition at that point whose mean Kane energy is 1 eV or more lies 0.68 eV higher.", "Some polarisation reaches 1 per μm at 6.56 eV, and at 6.73 eV all of them do, a spread of 0.17 eV. The first polarisation lies at 16° from a and the last at 3° from c, 77° apart.", "Up to 14 eV, the mean ε₂, smoothed, has peaks of 3.7 at 8.3 eV, 3.7 at 8.7 eV and 3.7 at 11.4 eV."]}, "run_times": {"this_property": ["HSE06 single point with band energies (68 atoms, 6 k-points, bands at 8 k-points): 93 s on 32 vCPUs (AMD EPYC).", "r²SCAN+rVV10 single point with independent-particle optics, 2 runs (68 atoms, 24 k-points): 62 s (1 k-point for the optics, 126 empty bands) and 23 min (199 empty bands) on 16 vCPUs (AMD EPYC).", "Together these used 7.3 vCPU-hours."]}}